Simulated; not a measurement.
{"material": "amorphous Zn₅₈Sn₂₄Mg₁₈ oxide", "nominal_atomic_percent": {"Mg": 8.04, "O": 55.36, "Sn": 10.71, "Zn": 25.89}, "how_its_cells_were_made": "The learned potential PET-MAD-S 1.6 cooled 6 melts of about 100 atoms (starting temperature 3200 to 3700 K) at 71 to 81 K/ps, with its pressure corrected to DFT's, to 45% of their starting temperature, and then to 300 K in a few ps. VASP, in r²SCAN+rVV10 without spin, then relaxed each glass's atoms and volume at 0 K. Springs kept the hot anions from pairing. So fast a quench leaves more disorder than a real glass has, and the composition may really crystallise or unmix.", "cell": "Number 2 of 6. One cell's values scatter about the glass's.", "atoms_in_the_cell": {"Mg": 8, "O": 56, "Sn": 11, "Zn": 26}, "structure": {"method": "A learned potential's quench, last relaxed in r²SCAN+rVV10 by our DFT code.", "cubic_cell_side_angstrom": 10.635, "positions_angstrom": {"Mg": [[1.59, 9.55, 2.92], [4.07, 1.57, 6.5], [7.48, 9.55, 7.16], [4.11, 7.27, 0.95], [1.96, 0.94, 8.53], [8.58, 5.61, 4.08], [3.45, 4.55, 4.1], [1.82, 4.92, 9.27]], "O": [[10.47, 2.25, 6.2], [3.58, 10.43, 7.47], [4.13, 6.23, 4.87], [8.15, 3.97, 0.47], [2.4, 3.44, 2.93], [1.44, 0.7, 2.14], [0.95, 5.54, 1.89], [7.28, 2.25, 5.52], [1.73, 4.79, 5.28], [6.25, 9.34, 8.64], [6.79, 5.49, 4.94], [9.6, 6.75, 0.62], [8.04, 9.19, 3.59], [0.81, 8.5, 9.79], [4.0, 8.57, 9.91], [7.51, 6.13, 2.37], [5.87, 0.18, 0.27], [2.5, 3.55, 10.53], [8.57, 6.63, 8.52], [2.68, 2.58, 7.75], [9.53, 3.99, 3.81], [3.03, 9.36, 4.52], [8.85, 0.66, 0.37], [6.0, 10.21, 5.87], [7.51, 8.61, 0.74], [9.13, 5.1, 6.32], [3.75, 4.91, 8.41], [10.47, 9.04, 1.76], [0.94, 6.23, 8.12], [5.13, 8.02, 2.56], [0.29, 8.05, 6.3], [5.56, 7.03, 7.16], [5.95, 0.56, 2.97], [3.31, 1.09, 10.0], [10.5, 4.14, 9.56], [4.51, 3.53, 5.49], [5.36, 3.22, 0.19], [6.64, 3.33, 2.63], [0.79, 10.47, 7.5], [10.34, 2.78, 1.32], [8.53, 2.04, 8.39], [9.73, 7.13, 3.75], [8.77, 10.5, 5.87], [0.47, 1.29, 9.75], [7.99, 7.93, 6.15], [2.44, 1.28, 5.36], [2.87, 7.94, 6.92], [5.29, 1.78, 8.2], [2.46, 8.02, 2.08], [9.0, 9.64, 8.6], [6.41, 4.53, 7.47], [5.99, 6.33, 10.5], [2.48, 6.4, 10.51], [4.54, 5.36, 2.13], [0.41, 9.92, 4.48], [8.91, 1.19, 3.4]], "Sn": [[7.25, 0.37, 4.46], [4.64, 5.24, 6.67], [1.87, 9.65, 6.11], [4.67, 10.44, 9.29], [9.42, 2.46, 10.13], [6.33, 4.76, 1.13], [0.96, 7.37, 0.89], [4.03, 2.99, 9.31], [8.74, 7.9, 2.14], [9.49, 8.67, 5.04], [7.48, 6.15, 6.85]], "Zn": [[1.6, 1.99, 0.68], [1.5, 6.44, 6.27], [5.88, 1.77, 1.44], [4.64, 8.91, 6.38], [0.72, 4.44, 3.54], [10.28, 1.02, 4.78], [9.71, 0.75, 7.49], [7.85, 6.98, 10.23], [9.0, 3.3, 5.61], [5.86, 6.52, 3.53], [10.18, 7.98, 8.21], [8.63, 2.93, 2.45], [1.62, 3.03, 6.2], [7.61, 10.1, 10.06], [10.04, 4.8, 0.84], [2.44, 7.74, 8.87], [10.4, 10.12, 9.98], [6.24, 3.56, 4.52], [6.92, 2.63, 7.55], [2.3, 1.65, 3.56], [5.42, 7.5, 9.04], [9.93, 5.14, 8.07], [2.77, 4.73, 1.39], [3.58, 7.75, 3.74], [10.03, 0.48, 1.94], [6.0, 9.56, 1.87]]}}, "density": {"method": "The volume that VASP's r²SCAN+rVV10 gave after the learned potential's quench.", "known_error": "It was 4% from the measured density (root mean square) in 45 oxide glasses and dense films.", "g_per_cm3": 5.65}, "thermal_conductivity": {"method": "Calculated by the harmonic theory of Allen and Feldman, in r²SCAN+rVV10 without spin, by our plane-wave PAW DFT code. That relaxed the cell's atoms again at its volume, to 0.003 eV/Å, and found its force constants by perturbation theory, at 500 eV and Γ. They were interpolated to 4×4×4 wavevectors, with the long-ranged forces of the Born charges. A mode's diffusivity sums its couplings to the others by the heat flux, and we gave that sum's delta function a Gaussian's standard deviation of 1 meV, which is four spacings of the lower half of the modes. The modes have Bose–Einstein statistics, and the structure is frozen at every temperature. Anharmonicity, the long free paths of sound waves, any electrons' heat and a film's interfaces are left out.", "known_error": "It usually reads low, and it failed its check on films. For about 55 bulk oxide glasses at room temperature, it gave a median 0.8 of the measured value, and 0.65 to 1.1 for eight in ten. About a quarter of those were measured as diffusivities, which we multiplied by our own heat capacities. For 19 oxide and nitride films the median was 0.8 too, but that range was 0.5 to 1.6, and it predicted the changes between one laboratory's films no better than assuming none. In–Zn and In–Ga–Zn oxides read 0.45 to 0.75, and no oxide of Hf or Zr could be checked. Other temperatures are nearly unchecked, and the cold values can be much lower still, as Si₃N₄'s was at 100 K.", "at_300_k_w_per_m_k": 0.872, "along_x_y_and_z_at_300_k_w_per_m_k": [0.843, 0.894, 0.879], "by_temperature_w_per_m_k": {"100 K": 0.464, "150 K": 0.627, "200 K": 0.741, "250 K": 0.819, "300 K": 0.872, "400 K": 0.936, "500 K": 0.971, "600 K": 0.991}}, "dielectric_response": {"method": "Perturbation theory in r²SCAN+rVV10 by our DFT code, on a shifted 2×2×2 mesh, with the ions' part from the harmonic modes at Γ. One soft mode can dominate that part in a cell.", "known_error": "These weren't themselves checked against measurements. In 356 oxide cells both constants were a median 2% above those of a method in VASP, whose static constant erred by about 25% against measured oxides. That one was 1.6 to 1.8 times too high for five of nine films with much La or Zr, and only 0.4 to 0.6 of the four highest measured constants, those of Nb₂O₅, SrTa₂O₆, LaLuO₃ and a bismuth borate.", "electronic_dielectric_constant": 4.06, "static_dielectric_constant": 14.5, "mean_born_charges_e": {"Mg": 2.03, "O": -2.06, "Sn": 3.97, "Zn": 2.13}}, "run_times": ["r²SCAN+rVV10 relaxation, perturbation theory with a field and Allen–Feldman sums in our DFT code (101 atoms): 859 s on 16 vCPUs (AMD EPYC)."]}